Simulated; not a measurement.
{"formula": "Ta2Pd3Se8", "space_group": "Pbam", "property": "doping limits", "method": {"name": "r²SCAN supercells of the charged native defects, at one k-point, corrected for their size, and set against HSE06's band edges", "program": "VASP 6.6.1, with our DFT code for the band edges and the permittivity, and pydefect 0.10.1 for the correction", "known_error": "Where two crystals' limits differed by 0.75 eV or more, the one with the lower value had reached the higher measured carrier density in 26 of 26 p-type pairs, mostly against three oxides, and 36 of 47 n-type ones, and in wide gaps the limits can be too hopeful by 0.7 eV or more."}, "notes": ["The limits are from vacancies of Pd, Ta and Se; interstitial Pd, Ta and Se; the antisites Se on Pd, Se on Ta, Pd on Se, Ta on Se, Ta on Pd and Pd on Ta. Of the sites of Se, only three were calculated. Net charges are in brackets, with any spin. With its electrons paired, each is taken at its usual charges, or, if it has none, at growing charges of both signs, up to one that is too great for it, and beyond 4 only as far as its ions' full charges lead. Unpaired electrons are tried where one of those states has a level for them. A listed state needn't be the defect's stable one anywhere in the gap, and at a high charge may include carriers that the host traps beside it. The supercell has 78 atoms, and its images lie 10.7 Å apart. There, at one mean-value k-point, away from Γ, VASP relaxed 145 defect structures with PBEsol, and then, with r²SCAN, each defect's best at each charge that it held. A relaxation stops, often at its first step in the second functional, once it is predicted to gain under 4 meV more in the first or 8 meV in the second, and that gain is counted. One that runs out of steps may have up to 50 meV left. The size correction (after Kumagai and Oba) uses a static permittivity of 11.5 to 17.7 by axis.", "A limit is the Fermi level at which the first of these native defects costs nothing, and says nothing of whether a dopant dissolves or is shallow."], "structure": {"cell": {"a": 11.053, "b": 15.456, "c": 3.583}, "sites": [["Pd", "2a", 0, 0, 0], ["Pd", "4g", 0.1406, 0.2782, 0], ["Ta", "4h", 0.2007, 0.8769, 0.5], ["Se", "4g", 0.0322, 0.8434, 0], ["Se", "4g", 0.2223, 0.9996, 0], ["Se", "4h", 0.0679, 0.3759, 0.5], ["Se", "4h", 0.2334, 0.7134, 0.5]], "relaxed_in": "r²SCAN", "starting_structure": "a calculated one from the Materials Project"}, "values": {"host_band_gap_eV": 1.24, "p_type_limit_above_valence_band_eV": null, "n_type_limit_below_conduction_band_eV": -0.87, "growth_for_these_limits": "the best for each doping"}, "ground_state": {"method": "r²SCAN", "program": "our DFT code", "energy_above_hull_meV_per_atom": 0, "magnetic_order": "none"}, "notes_on_the_results": {"notes": ["Aligned by the mean electrostatic potential, HSE06's valence-band top lies 0.27 eV below r²SCAN's, and its conduction-band bottom 0.18 eV above r²SCAN's, whose gap is 0.79 eV with the supercell's settings. These values leave out spin–orbit coupling, which narrows the ground state's gap by 0.02 eV. The chemical potentials are bounded by the crystal's competing phases, calculated in our DFT code with r²SCAN at 0 K. Any lower form of its own formula is ignored.", "p-type limit: not settled, since the whole cell rearranged around Ta on Se (7+), which might pin first. The structures that did settle put it at −0.43 eV or more, counted from the valence-band top into the gap. Only with the Fermi level at that value would Ta on Pd (3+) cost nothing. This is with chemical potentials, counted from the elements at 0 K, of −0.58 eV for Pd, −2.98 eV for Ta and −0.20 eV for Se, in equilibrium with solid PdSe from the Materials Project and solid PdSe₂ from the Materials Project.", "In that growth, with the Fermi level at the valence-band top, the formation energies, in the order in which the donors would pin it, are 1.28 eV for Ta on Pd (3+), 1.07 eV for interstitial Pd (2+), 2.81 eV for interstitial Ta (5+), 1.17 eV for Ta on Pd (2+, spin 1/2), 2.90 eV for interstitial Ta (4+, spin 1/2), 0.87 eV for interstitial Pd (+, spin 1/2), 1.79 eV for Se on Pd (2+), 2.71 eV for interstitial Ta (3+, spin 1), 3.04 eV for Se on Ta (3+), 2.04 eV for the Se vacancy (2+), 5.62 eV for Ta on Se (5+), 2.50 eV for Se on Ta (2+, spin 3/2), 5.18 eV for Ta on Se (4+, spin 1/2), 2.59 eV for Pd on Se (2+), 1.31 eV for Ta on Pd (+), 1.53 eV for Se on Pd (+, spin 1/2), 1.55 eV for the Se vacancy (+, spin 1/2), 3.12 eV for interstitial Ta (2+, spin 3/2), 5.04 eV for Ta on Se (3+), 2.07 eV for Se on Ta (+, spin 1), 2.36 eV for Pd on Se (+, spin 1/2), 4.81 eV for Ta on Se (2+, spin 1/2), 3.99 eV for interstitial Ta (+, spin 1) and 5.25 eV for Ta on Se (+). Where a defect costs more at a greater charge, by these energies it never takes that charge with the Fermi level in the gap. Ta on Pd (3+) has 5 Se at 2.45 to 2.53 Å, where Pd had 5 Se at 2.48 to 2.68 Å and 2 Ta at 2.93 Å (of which 2 Ta are now 3.37 Å away), and lies 0.3 Å off the site.", "n-type limit: −0.87 eV, counted from the conduction-band bottom into the gap, and so inside the band. Only with the Fermi level there would the Pd vacancy (2−) cost nothing. This is in the growth that favours n-type doping most, with chemical potentials, counted from the elements at 0 K, of −0.14 eV for Pd, −1.86 eV for Ta and −0.64 eV for Se, in equilibrium with solid Pd₁₇Se₁₅ from the Materials Project and solid TaPd₈ from OQMD. The limit depends on how stable solid TaPd₈ really is, for which only a predicted structure was used.", "In that growth, with the Fermi level at the conduction-band bottom, the formation energies, in the order in which the acceptors would pin it, are 1.74 eV for the Pd vacancy (2−), 4.79 eV for the Ta vacancy (5−), 4.39 eV for the Ta vacancy (4−, spin 1/2), 3.91 eV for the Ta vacancy (3−, spin 1), 2.65 eV for interstitial Se (2−), 1.64 eV for the Pd vacancy (−, spin 1/2), 3.64 eV for the Se vacancy (2−), 3.90 eV for the Ta vacancy (2−, spin 3/2), 1.99 eV for Pd on Ta (−), 2.21 eV for interstitial Se (−, spin 1/2), 3.49 eV for the Ta vacancy (−), 3.66 eV for Se on Ta (−) and 5.09 eV for Ta on Se (−). Where a defect costs more at a greater charge, by these energies it never takes that charge with the Fermi level in the gap. Around the Pd vacancy (2−), its 4 nearest Se (at first 2.45 Å away) move by under 0.05 Å on average.", "Se on Pd (4+), Se on Pd (3+), Pd on Se (4+) and Pd on Se (3+) are left out, since each doesn't hold that charge here, and takes electrons from the valence band or from distant atoms. The Se vacancy (−), Se on Pd (2−), Se on Pd (−), Se on Ta (3−), Se on Ta (2−), Pd on Se (2−), Pd on Se (−), Pd on Ta (3−), Pd on Ta (2−), Ta on Se (3−) and Ta on Se (2−) are left out, since each doesn't hold that charge here, and gives electrons to the conduction band or to distant atoms. Whether a defect holds a charge was tested only in PBEsol or r²SCAN, so a state that is left out might be held with the Fermi level between r²SCAN's band edge and HSE06's. The n-type limit lies beyond r²SCAN's own band edge, so such a state could pin the Fermi level sooner. A hole or an electron in a wide orbital that is made of a band's own states is taken to move with that band's edge from r²SCAN to HSE06. The formation energies above include that change, which is 0.53 eV for the Se vacancy (2+), 0.53 eV for interstitial Pd (2+), 0.27 eV for interstitial Pd (+, spin 1/2), 0.18 eV for interstitial Ta (+, spin 1), 0.27 eV for interstitial Ta (4+, spin 1/2), 0.53 eV for Se on Pd (2+), 0.27 eV for Se on Pd (+, spin 1/2), 1.06 eV for Se on Ta (3+), 0.53 eV for Se on Ta (2+, spin 3/2), 0.53 eV for Pd on Se (2+), 0.27 eV for Pd on Se (+, spin 1/2), 0.53 eV for Ta on Se (3+), 0.53 eV for Ta on Se (5+), 0.27 eV for Ta on Se (4+, spin 1/2), 0.35 eV for the Se vacancy (2−), 0.35 eV for the Pd vacancy (2−), 0.18 eV for the Ta vacancy (4−, spin 1/2), 0.70 eV for interstitial Se (2−), 0.18 eV for interstitial Se (−, spin 1/2) and 0.35 eV for Ta on Se (−). Far inside a band, a charge state that wasn't calculated can form first. So may one that the defect doesn't hold at the band's edge. Such a limit can therefore be too hopeful, by up to about 1 eV.", "The remaining notes are on the crystal's structure and ground state.", "At its size, the gap in r²SCAN is typically 20 to 40% too narrow, by our tests, and can be under half the real one."]}, "run_times": {"this_property": ["Our DFT code, r²SCAN single point (26 atoms, 20 k-points): 28 s on 4 vCPUs (AMD EPYC).", "Our DFT code, HSE06 single point with band energies (26 atoms, 24 k-points, bands at 5 k-points): 6.0 min on 32 vCPUs (AMD EPYC).", "Our DFT code, HSE06 single point (26 atoms, 24 k-points): 4.1 min on 32 vCPUs (AMD EPYC).", "Our DFT code, r²SCAN single point with band energies (26 atoms, 32 k-points, bands at 4 k-points): 44 s on 4 vCPUs (AMD EPYC).", "Our DFT code, r²SCAN DFPT Γ-point phonons, permittivity and Born charges with their ground state (26 atoms, 40 k-points, 144-point k-mesh for the density and further k-points of its own for the field's response): 18 s on one H100 GPU.", "pydefect, finite-size charge corrections, 193 runs: 2 to 4 s each on 4 vCPUs, summing to 7.1 min.", "Its runs, timed or not, include those on the perfect crystal, and any on an element, but not those behind its hull of competing phases."]}}